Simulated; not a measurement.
{"formula": "BaSr2CaZn", "space_group": "P4/mmm", "property": "orbital make-up of the electronic states", "method": {"name": "r²SCAN, with Löwdin's projections of the states", "program": "our DFT code", "known_error": "In our tests on 61 crystals, our DFT code and VASP agreed within 0.05 eV on a centre and 1 point on a share nine times in ten, but another choice of orbitals often changes a share by 10 to 60% of itself, and typically moves a centre by 0.1 eV, or by 0.3 for an early metal's d and 0.7 for a metal's p."}, "notes": ["Our DFT code projects the states on free atoms' orbitals, made orthogonal by Löwdin's method, and our own script averages over energy, so counts and shares are approximate.", "The remaining notes are on the crystal's structure and ground state.", "r²SCAN can give a metal moments that are too large, or that the real one lacks, and can choose the wrong order."], "values": {"filled_shells": null, "shares_at_the_fermi_level_percent": null}, "structure": {"cell": {"a": 6.331, "c": 6.032}, "sites": [["Ba", "1a", 0, 0, 0], ["Sr", "2e", 0, 0.5, 0.5], ["Ca", "1c", 0.5, 0.5, 0], ["Zn", "1d", 0.5, 0.5, 0.5]], "relaxed_in": "r²SCAN", "starting_structure": "a calculated one from the Alexandria database"}, "ground_state": {"method": "r²SCAN", "program": "our DFT code", "energy_above_hull_meV_per_atom": 69, "magnetic_order": "ferromagnetic", "kind_of_order_is_decided_in_this_method": false}, "notes_on_the_results": {"notes": ["A run for this analysis departs from the ground state's: a moment differs by 0.15 μB. So one of the two isn't converged, or they are in different states. For that reason its figures, which follow, don't count as the crystal's values. Filled states per atom, of the shells that this analysis covers, with their centre, and in brackets their mean energies around the 10% and the 90% mark: Ba 5p, 6.0 electrons at −14.90 eV (−14.92 to −14.88); Zn 3d, 10.0 electrons at −7.42 eV (−7.46 to −7.38). Energies are from the Fermi level, and states are counted down to −17 eV. A shell may have gaps between its marks, and a little weight in a distant band can pull either one far out.", "A run for this analysis departs from the ground state's: a moment differs by 0.15 μB. So one of the two isn't converged, or they are in different states. For that reason its figures, which follow, don't count as the crystal's values. States at the Fermi level, per eV and per atom of each element: Ba 5d 1.018, Sr 4d 0.538, Ca 3d 0.399 and Zn 3d 0.003. So the states there are 30% Ba 5d, 31% Sr 4d, 12% Ca 3d and 28% in other orbitals. The d shells of Ba, Sr and Ca are wide enough to take in part of their neighbours' states, so their shares can be too high. All the states, of both spins, per eV and atom: 0.689 at the Fermi level. Below it they average 1.055 over 0.3 eV and 0.759 over 1.5 eV, and above it 1.316 and 1.477. Averaged over about 0.1 eV, the curve that gives those means has 1.265 at its own Fermi level, so the figures at the Fermi level depend much on how the states are smeared and sampled. Within 1.5 eV of the Fermi level, and averaged over about 0.1 eV, that density is highest (1.86) at +1.05 eV. It is lowest (0.52) at the lower end of that range."]}, "run_times": {"this_property": ["Our DFT code, r²SCAN single point with density of states, 8 runs (5 atoms, 11×11×11 k-mesh for the density of states, spin-polarised): from 24 s to 32 s (both of those: 6×6×6 k-mesh) on 16 vCPUs (AMD EPYC), summing to 3.5 min.", "Of these, the runs added for the analysis of the shells (methods run: r²SCAN) used 28 vCPU-minutes.", "Of these, the runs added for the analysis of the Fermi level (methods run: r²SCAN) used 27 vCPU-minutes.", "A calculation may also rest on runs that weren't added for it."]}}